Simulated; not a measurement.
{"material": "I4/mcm FeSn₂(110) on I4/mmm Mn₃Ga(112)", "family": "joints between two conductors", "design": {"substrate": "Mn3Ga", "film": "FeSn2", "fit": 1}, "method": "One abrupt interface between two stoichiometric slabs in vacuum, at 0 K, with the film strained to the substrate. Indices are on the axes of each space group's standard setting. Each crystal was relaxed beforehand in r²SCAN+rVV10 in VASP. The learned potential PET-MAD ranked its faces and endings, and with D3 chose the arrangement, and but for magnetic metals and some other magnets set the film's thinning and inner displacements and each slab's far face, which DFT holds as they are. r²SCAN+rVV10 in our DFT code (PAW, 480 eV, dipole correction) relaxed up to 6 Å on each side of the interface, and the same atoms of each slab alone, for up to three pairs of endings. The values are those of the pair with the highest work of separation less the cost of its two cuts, which is the potential's less what the bare slabs gain in DFT.", "check_against_measurements": {"summary": "The works were compared with published values for 30 pairs. The 6 pairs of solid elements, whose values rest on estimated surface energies, were 0.27 J/m² off (root mean square), but the 24 of a metal on a carbide, nitride or boride, mostly measured as liquid drops and then raised by 28% (the median by which the solid metals' calculated surface energies exceed their liquids' measured surface tensions), were 1.3 J/m² too high on average, and their differences hardly beat predicting none (1.15 against 1.26 J/m²). The work functions of 41 faces, nearly all of elements, were 0.31 eV off, and 0.11 eV too low on average. Works between other compounds, and the distance, are unchecked. About a fifth of the library was added after this comparison: most of its magnets, ordered alloys and semimetals, every crystal of over 24 atoms, and those with Pr, Nd or a noble gas.", "properties": {"work of separation": {"bar": "missed, with an error in a change of 1.18 J/m², against a bar of 0.45 and 1.44 for predicting no change", "least_change_taken_as_resolved": "1.45 J/m²"}, "contact potential": {"bar": "missed, with an error in a change of 0.41 eV, against a bar of 0.30 and 0.82 for predicting no change", "least_change_taken_as_resolved": "0.45 eV"}}}, "warnings": ["r²SCAN often makes a magnetic metal's moments too large, as it may Mn₃Ga's.", "r²SCAN often makes a magnetic metal's moments too large, as it may FeSn₂'s.", "Only one relative direction of the two magnets' spins was tried.", "Nothing tests how far the two crystals would react in time, or whether this interface could be grown. Other faces, endings or oxygen contents can give very different values."], "substrate": {"formula": "Mn3Ga", "space_group": "I4/mmm", "lattice_lengths_A": [3.802, 3.802, 7.279], "face": "(112)", "cells_in_the_ending": 1, "outer_planes_before_relaxing": "Mn₃Ga, Mn₃Ga at 2.2 Å", "on_the_relaxed_bare_face": "each element's outermost atom lies at a depth of 0.0 Å for Ga and 0.0 Å for Mn", "bare_work_function_eV": 4.65}, "film": {"formula": "FeSn2", "space_group": "I4/mcm", "lattice_lengths_A": [6.555, 6.555, 5.298], "face": "(110)", "cells_in_the_ending": 1, "outer_planes_before_relaxing": "Sn₂, Fe₄ at 0.8 Å, Sn₂ at 1.6 Å", "on_the_relaxed_bare_face": "each element's outermost atom lies at a depth of 0.0 Å for Sn and 1.0 Å for Fe", "space_group_note": "The group is that without the spins. The cell was relaxed in a magnetic order of lower symmetry.", "note": "The lattice lengths are the unstrained crystal's, and the bare levels the strained film's.", "bare_work_function_eV": 4.5}, "fit": "1 cell of FeSn₂(110) on 2 of Mn₃Ga(112), with [001] along [1-10], in 48.7 Å² and 84 atoms; the film is strained by +1.5% and −2.4% in the plane and +0.5% along its normal", "values": {"work_of_separation_J_per_m2": 2.03, "shortest_distance_across_A": 2.59, "contact_potential_eV": -0.15}, "standard_errors": {}, "definitions": {"work_of_separation_J_per_m2": "The energy to part the interface into two relaxed slabs, with the film still strained.", "shortest_distance_across_A": "The shortest distance between an atom of the substrate and one of the film.", "contact_potential_eV": "The film's work function less the substrate's, on the bare faces that join."}, "search": ["the learned potential PET-MAD, with D3's dispersion, relaxed 30 placings of 3 pairs of endings, and has a work of separation of 3.18 J/m² for this one", "Mn₃Ga ends, before relaxing and in one cell of its face, in Mn₃Ga, Mn₃Ga at 2.2 Å", "FeSn₂ ends, before relaxing and in one cell of its face, in Sn₂, Fe₄ at 0.8 Å, Sn₂ at 1.6 Å", "the potential has no spin, and was given V in place of Mn and Cr in place of Fe", "in the search, magnetic Mn₃Ga kept its bulk's structure throughout", "in the search, magnetic FeSn₂ kept its bulk's structure throughout"], "other_endings": ["in the same DFT with FeSn₂ ending in Sn₄, Sn₂ at 1.5 Å, Fe₄ at 2.3 Å, which ranks 0.22 J/m² behind: contact potential −0.15 eV and work of separation 1.89 J/m², with a bare work function of 4.50 eV for FeSn₂ and Sn–Mn nearest across (its joined cell's furthest atom, of Mn, moved 0.26 Å)", "in the same DFT with FeSn₂ ending in Sn₂, Sn₂ at 1.5 Å, Fe₄ at 2.3 Å (the cut goes through a plane of Sn₄, and leaves it partly filled, with Sn₂), which ranks 0.46 J/m² behind: contact potential −0.16 eV and work of separation 1.64 J/m², with a bare work function of 4.49 eV for FeSn₂ and Sn–Mn nearest across (its joined cell's furthest atom, of Sn, moved 0.39 Å)"], "bonding": "shortest distance across 2.59 Å (Sn–Mn, the film's atom first); contacts within 1.17 times their covalent radii and 0.7 Å of both atoms' shortest: Sn–Mn 8.2 per nm² at 2.59–2.73 Å, Sn–Ga 4.1 per nm² at 2.74–2.76 Å, Fe–Mn 18.5 per nm² at 2.75–3.14 Å, Fe–Ga 2.1 per nm² at 2.96 Å", "magnetism": ["bulk Mn₃Ga is ferrimagnetic, with 3.7 µB on Mn (opposed) and 2.9 µB on Mn and 2.0 µB for each formula unit, which came lowest from 10 collinear starts in VASP's r²SCAN before it was relaxed, by 82 meV for each magnetic atom; longer and non-collinear orders weren't tried, and the real crystal's may differ", "in our DFT code's spheres, which differ from VASP's, its magnetic atoms nearest the interface have 3.0 to 3.8 µB on Mn, against 3.8 µB on Mn at the bare face; inside the slab they have 2.8 to 3.6 µB on Mn", "bulk FeSn₂ is antiferromagnetic, with 2.4 µB on Fe, which came lowest from 7 collinear starts in VASP's r²SCAN before it was relaxed, by 20 meV for each magnetic atom; longer and non-collinear orders weren't tried, and the real crystal's may differ", "in our DFT code's spheres, which differ from VASP's, its magnetic atoms nearest the interface have 2.6 to 2.7 µB on Fe, against 2.7 µB on Fe at the bare face; inside the slab they have 2.4 µB on Fe", "FeSn₂'s cells are counted as magnetic ones, and its slab's moments needn't cancel", "with spins started as in the bulk, the joined cell has 30.1 µB, and its parts 32.1"], "moments_of_the_structures_atoms_bohr_magnetons": [-3.79, 3.74, 3.74, -0.09, -3.58, 2.93, 2.88, -0.09, -3.61, 2.92, 2.86, -0.09, -3.57, 2.93, 2.88, -0.09, -3.64, 2.6, 3.03, -0.09, -3.61, 3.71, 3.15, -0.06, -3.79, 3.74, 3.74, -0.09, -3.58, 2.87, 2.92, -0.09, -3.6, 2.83, 2.9, -0.09, -3.59, 2.82, 2.87, -0.09, -3.61, 3.08, 2.67, -0.08, -3.55, 3.03, 3.76, -0.05, 0.05, 0.05, -0.04, -0.05, -0.0, -0.0, 2.54, 2.54, -2.54, -2.54, 0.0, -0.0, 0.0, 0.0, -0.0, -0.0, 0.0, -0.0, 2.42, 2.43, -2.44, -2.43, -0.0, 0.0, 0.0, -0.01, 0.01, -0.0, 0.01, -0.01, 2.57, 2.67, -2.56, -2.55, 0.0, -0.01], "structure": {"cell_A": [[0.0, 5.378, 0.0], [-9.05, 0.0, 0.0], [0.0, 0.0, 38.4]], "symbols": "Mn Mn Mn Ga Mn Mn Mn Ga Mn Mn Mn Ga Mn Mn Mn Ga Mn Mn Mn Ga Mn Mn Mn Ga Mn Mn Mn Ga Mn Mn Mn Ga Mn Mn Mn Ga Mn Mn Mn Ga Mn Mn Mn Ga Mn Mn Mn Ga Sn Sn Sn Sn Sn Sn Fe Fe Fe Fe Sn Sn Sn Sn Sn Sn Sn Sn Fe Fe Fe Fe Sn Sn Sn Sn Sn Sn Sn Sn Fe Fe Fe Fe Sn Sn", "substrate_atoms": 48, "positions_from_the_learned_potential_A": [[-3.46, 2.69, 6.52], [-1.2, 1.34, 6.52], [-1.2, 4.03, 6.52], [-3.46, 0.0, 6.52], [-1.87, 0.0, 8.68], [-4.13, 4.03, 8.68], [-4.13, 1.34, 8.68], [-1.87, 2.69, 8.68], [-0.27, 2.69, 10.85], [-2.53, 1.34, 10.85], [-2.53, 4.03, 10.85], [-0.27, 0.0, 10.85], [-3.2, 0.0, 13.01], [-0.93, 4.03, 13.01], [-0.93, 1.34, 13.01], [-3.2, 2.69, 13.01], [-1.6, 2.69, 15.17], [-3.86, 1.34, 15.17], [-3.86, 4.03, 15.17], [-1.6, 0.0, 15.17], [-4.53, 0.0, 17.33], [-2.26, 4.03, 17.33], [-2.26, 1.34, 17.33], [-4.53, 2.69, 17.33], [-7.99, 2.69, 6.52], [-5.73, 1.34, 6.52], [-5.73, 4.03, 6.52], [-7.99, 0.0, 6.52], [-6.39, 0.0, 8.68], [-8.65, 4.03, 8.68], [-8.65, 1.34, 8.68], [-6.39, 2.69, 8.68], [-4.79, 2.69, 10.85], [-7.06, 1.34, 10.85], [-7.06, 4.03, 10.85], [-4.79, 0.0, 10.85], [-7.72, 0.0, 13.01], [-5.46, 4.03, 13.01], [-5.46, 1.34, 13.01], [-7.72, 2.69, 13.01], [-6.12, 2.69, 15.17], [-8.39, 1.34, 15.17], [-8.39, 4.03, 15.17], [-6.12, 0.0, 15.17], [0.0, 0.0, 17.33], [-6.79, 4.03, 17.33], [-6.79, 1.34, 17.33], [0.0, 2.69, 17.33], [-8.33, 1.34, 31.88], [-6.72, 4.03, 31.88], [-3.81, 4.03, 31.88], [-2.2, 1.34, 31.88], [-0.74, 4.03, 30.38], [-5.26, 1.34, 30.38], [-3.0, 5.38, 29.55], [-3.0, 2.69, 29.55], [-7.53, 2.69, 29.55], [-7.53, 5.38, 29.55], [-0.74, 1.34, 28.72], [-5.26, 4.03, 28.72], [-3.81, 1.34, 27.22], [-2.2, 4.03, 27.22], [-8.33, 4.03, 27.22], [-6.72, 1.34, 27.22], [-5.26, 4.03, 25.72], [-0.74, 1.34, 25.72], [-7.53, 5.38, 24.89], [-7.53, 2.69, 24.89], [-3.0, 2.69, 24.89], [-3.0, 5.38, 24.89], [-5.26, 1.34, 24.07], [-0.74, 4.03, 24.07], [-8.33, 1.34, 22.57], [-6.72, 4.03, 22.57], [-3.81, 4.03, 22.57], [-2.2, 1.34, 22.57], [-0.74, 4.03, 21.06], [-5.26, 1.34, 21.06], [-3.0, 5.38, 20.24], [-3.0, 2.69, 20.24], [-7.53, 2.69, 20.24], [-7.53, 5.38, 20.24], [-0.74, 1.34, 19.41], [-5.26, 4.03, 19.41]], "relaxed_positions_A": [[-3.46, 2.69, 6.52], [-1.2, 1.34, 6.52], [-1.2, 4.03, 6.52], [-3.46, 0.0, 6.52], [-1.87, 0.0, 8.68], [-4.13, 4.03, 8.68], [-4.13, 1.34, 8.68], [-1.87, 2.69, 8.68], [-0.27, 2.69, 10.85], [-2.53, 1.34, 10.85], [-2.53, 4.03, 10.85], [-0.27, 0.0, 10.85], [-3.17, -0.0, 13.0], [-0.92, 4.04, 13.01], [-0.93, 1.35, 13.02], [-3.18, 2.69, 12.99], [-1.59, 2.7, 15.2], [-3.84, 1.34, 15.12], [-3.82, 4.03, 15.13], [-1.58, 0.0, 15.22], [-4.44, 0.03, 17.26], [-2.22, 4.05, 17.66], [-2.33, 1.36, 17.35], [-4.45, 2.67, 17.25], [-7.99, 2.69, 6.52], [-5.73, 1.34, 6.52], [-5.73, 4.03, 6.52], [-7.99, 0.0, 6.52], [-6.39, 0.0, 8.68], [-8.65, 4.03, 8.68], [-8.65, 1.34, 8.68], [-6.39, 2.69, 8.68], [-4.79, 2.69, 10.85], [-7.06, 1.34, 10.85], [-7.06, 4.03, 10.85], [-4.79, 0.0, 10.85], [-7.7, 0.0, 13.0], [-5.46, 4.03, 13.0], [-5.44, 1.34, 12.99], [-7.72, 2.69, 13.0], [-6.1, 2.67, 15.16], [-8.36, 1.34, 15.16], [-8.38, 4.05, 15.14], [-6.11, 0.0, 15.16], [0.12, -0.03, 17.36], [-6.82, 4.02, 17.24], [-6.73, 1.34, 17.6], [0.08, 2.72, 17.28], [-8.45, 1.32, 31.63], [-6.84, 4.01, 31.63], [-3.92, 4.01, 31.63], [-2.31, 1.32, 31.63], [-0.85, 4.01, 30.13], [-5.38, 1.32, 30.13], [-3.12, 5.35, 29.3], [-3.12, 2.67, 29.3], [-7.64, 2.67, 29.3], [-7.64, 5.35, 29.3], [-0.85, 1.32, 28.48], [-5.38, 4.01, 28.48], [-3.92, 1.32, 26.98], [-2.31, 4.01, 26.98], [-8.45, 4.01, 26.98], [-6.84, 1.32, 26.98], [-5.38, 4.01, 25.48], [-0.85, 1.32, 25.48], [-7.64, 5.35, 24.65], [-7.64, 2.67, 24.65], [-3.12, 2.67, 24.65], [-3.12, 5.35, 24.65], [-5.38, 1.32, 23.79], [-0.86, 4.01, 23.8], [-8.44, 1.33, 22.37], [-6.86, 4.02, 22.35], [-3.9, 4.01, 22.35], [-2.34, 1.31, 22.34], [-0.86, 4.01, 20.76], [-5.37, 1.34, 20.75], [-3.13, 5.33, 19.91], [-3.13, 2.69, 19.89], [-7.65, 2.67, 20.0], [-7.66, 5.37, 19.95], [-0.85, 1.34, 19.47], [-5.41, 4.04, 19.42]], "largest_force_eV_per_A": 0.059}, "run_times": ["structure search with the learned potential PET-MAD and D3 (84 atoms): 116 s on 16 vCPUs (AMD EPYC).", "r²SCAN+rVV10 relaxation of a slab in our DFT code, 7 runs (36 to 84 atoms): 89 to 1,417 s each on 16 vCPUs (AMD EPYC, Intel Xeon).", "r²SCAN+rVV10 single point of a slab in our DFT code, 3 runs (84 atoms): 240 to 397 s each on 60 vCPUs (AMD EPYC, Intel Xeon).", "r²SCAN+rVV10 single point of a slab in our DFT code, 4 runs (36 to 48 atoms): 90 to 194 s each on 16 vCPUs (AMD EPYC, Intel Xeon)."]}